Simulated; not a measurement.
{"formula": "Tb2Re3Si5", "space_group": "P4/mnc", "property": "Bader charges", "method": {"name": "r²SCAN, with Bader's analysis of the density", "program": "our DFT code", "known_error": "In our tests on ten compounds of lanthanides with 4f in the core, our DFT code's charge on the lanthanide was 0.03 to 0.08 e higher than VASP's, and no other element's differed by more."}, "notes": ["Sites are numbered by element in the order of the structure's list, and are given only where an element's atoms differ by 0.05 e or more.", "A Bader charge is not an oxidation state: in a salt it's usually smaller, and in an alloy it also counts how the atoms share the space.", "Our own script averages the atoms' charges, and gives any maximum of the density on a bond between two like atoms of a non-metal or metalloid to those atoms.", "Electrons between the atoms, as in an electride, count as an atom's unless the density has a maximum there.", "The values leave out spin–orbit coupling.", "The remaining notes are on the crystal's structure and ground state.", "Tb is calculated as trivalent, with its 4f electrons held in the core, so their moment and levels are left out. Its PAW file is pslibrary's, regenerated with an added f projector that was set by agreement with VASP.", "The ground state's values with spin–orbit coupling are our DFT code's without it, plus the changes that VASP finds in r²SCAN, since our DFT code can't add it with our PAW files that hold 4f electrons in the core."], "values": {"mean_charges_e": {"Tb": 1.57, "Re": -0.81, "Si": -0.14}, "charges_of_unlike_sites_e": {"Re1": -0.75, "Re2": -0.84, "Si1": -0.41, "Si2": -0.12, "Si3": -0.03}, "mean_basin_volumes_Å3": {"Tb": 16.0, "Re": 19.5, "Si": 15.1}}, "structure": {"cell": {"a": 10.951, "c": 5.527}, "sites": [["Tb", "8h", 0.0781, 0.2376, 0], ["Re", "4d", 0, 0.5, 0.25], ["Re", "8h", 0.3525, 0.6244, 0], ["Si", "4e", 0, 0, 0.249], ["Si", "8g", 0.172, 0.672, 0.25], ["Si", "8h", 0.1856, 0.4741, 0]], "relaxed_in": "r²SCAN", "starting_structure": "a calculated one from the Materials Project"}, "ground_state": {"method": "r²SCAN", "program": "our DFT code", "energy_above_hull_meV_per_atom": 0, "magnetic_order_without_4f_moments": "none"}, "run_times": {"this_property": ["Our DFT code, r²SCAN single point with Bader charges (40 atoms, 160 k-points): 1.8 min on 16 vCPUs (AMD EPYC)."]}}